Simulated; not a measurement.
{"title": "First ligand exchange, on hydroxylated α-Al₂O₃(0001), with 15.3 bridging OH per nm²: AlEt₃ monomer binds at O–H and loses Et as C₂H₆", "sort": "first ligand exchange", "process": "Steps of this sort occur in a precursor's half-cycle of atomic layer deposition. These molecules and this surface are one of many combinations that were calculated for comparison, and need not be a working process.", "equation": "O–H* + AlEt₃ → O–AlEt₂* + C₂H₆", "notation": "A star marks what is bound to the surface. Et is ethyl. AlEt₃ arrives as a monomer. Such compounds can form dimers or chains, and the energies leave out what it takes to part those.", "surface": "hydroxylated α-Al₂O₃(0001), with 15.3 bridging OH per nm²", "molecules": ["AlEt₃, triethylaluminium", "C₂H₆, ethane"], "series": [{"series": "on several surfaces: AlEt₃ monomer binds at X–H and loses Et as C₂H₆", "what_changes": "the surface", "here": "hydroxylated α-Al₂O₃(0001), with 15.3 bridging OH per nm²"}, {"series": "on hydroxylated α-Al₂O₃(0001), with 15.3 bridging OH per nm²: MEt₃ binds at O–H and loses Et as C₂H₆", "what_changes": "the central atom M", "here": "Al (monomer)"}, {"series": "on hydroxylated α-Al₂O₃(0001), with 15.3 bridging OH per nm²: AlL₃ binds at O–H and loses L as HL", "what_changes": "the ligand L", "here": "Et (monomer)"}, {"series": "on hydroxylated α-Al₂O₃(0001), with 15.3 bridging OH per nm²: a precursor of Al binds at O–H and loses Et as C₂H₆", "what_changes": "the rest of the precursor", "here": "AlEt₃ monomer"}, {"series": "on hydroxylated α-Al₂O₃(0001), with 15.3 bridging OH per nm²: AlEt₃ monomer loses one Et after another, the first as it arrives from the gas", "what_changes": "the number of ligands already lost", "here": 0}], "method": {"slab": "The slab was cut from the bulk crystal, with 4 Al–O₃–Al layers, of which the lowest is held. Each outer Al was replaced by three H. Its back is bare and relaxed. The cell has r²SCAN+rVV10's own lattice constants. For this record DFT relaxed all but the 35 held atoms of the slab's 154 (Al₄₉H₂₁O₈₄), in a periodic cell of 12.58 by 12.58 Å at 120° (1.37 nm²) that is 25 Å high.", "dft": "Plane-wave PAW DFT in our DFT code, with a cutoff of 540 eV (around which the plane waves fade out), the Γ point alone, Gaussian smearing of 0.01 eV and a dipole correction. Each gas is one molecule in a box, at the same cutoff. Structures were converged on r²SCAN+rVV10's own forces, to 0.03 eV/Å unless a doubt says otherwise, by our optimiser, in which a learned potential only chooses the next point. Each energy is then a single point with a search for lower electronic states, magnetic ones included. The values in HSE06-D3(BJ), rev-vdW-DF2, RPBE and ωB97M-V are such single points on r²SCAN+rVV10's structures, and not those methods' own minima or saddles. RPBE has no dispersion term, so can put a state that dispersion binds, as it does a large adsorbed molecule, far too high.", "search": "Paths were searched with the potential PET-MAD (PET-MAD-S 1.6, learned from r²SCAN without spin), with D3(BJ) added. From 28 choices of reacting atoms it relaxed 212 poses with the bonds half made, tried to climb from 32 of them to saddles, and drove the bonds from 20 other starts, and found 51 paths, repeats included. The choices were of these sorts: at an OH bonded to two Al, with that group's own hydrogen; at an OH bonded to two Al, with the proton of a neighbour, an OH bonded to two Al; at an OH bonded to two Al, with that group's own hydrogen, from a start that also touches an OH bonded to two Al. A second learned potential made 192 further searches for saddles and relaxed 200 poses of the adsorbed gas. 7 of the lowest paths were then tried in DFT. The record gives one that runs downhill from the gas if there is one, and otherwise the lowest, preferring those without side reactions. Each saddle has a negative curvature in DFT, and was followed down on both sides. A lower path, or another reaction altogether, may exist. Any barrier between the gas and the path's start wasn't searched for in DFT.", "zero_point_terms": "They are harmonic, from the vibrations of 15 atoms at and around the reacting bonds, with all the others held. Each is for r²SCAN+rVV10's own states, and needn't suit a method whose value is between others. None is given for a value whose free molecule isn't wholly among those atoms.", "warnings": "The optimiser's points go through the program's interface for dynamics, which can warn of a trajectory's energy whenever the search jumps to an unrelated structure. A real change of electronic state at a given structure shows against its single point, and is then listed as a doubt."}, "known_errors": ["This sort of step missed our check against measurements. Against 4 measured apparent activation energies, of silanes with silica's OH and of water with Al–CH₃, with zero-point terms added, r²SCAN+rVV10 was off by 0.27 eV on average (31% of their mean size), and too low in 2. On the same structures the error was 0.26 eV (30%) in HSE06-D3(BJ), 0.28 eV (33%) in rev-vdW-DF2, 0.48 eV (56%) in RPBE. Of 5 differences over 0.3 eV between those cases, r²SCAN+rVV10 had the right sign in 3, and was off by 0.45 eV (55%) on average. One reference was measured in supercritical CO₂, and one is our slope through two measured rates. No barrier of a metal precursor, or on a nitride, was checked. As a rough test of energies, one molecule's ligand exchanges in r²SCAN+rVV10 released this share of a whole cycle's measured heat, which includes the film's condensation: 72% for Al₂O₃.", "In 97 random steps of this kind, searched with one potential, a second search with twice the tries found a path more than 0.1 eV lower, or one with no barrier, in 16, where barriers averaged 0.9 eV. Three slower ones hadn't ended, and neither search can find a mechanism that wasn't among its routes.", "On our structures, mostly of non-metals, VASP's single points repeated 133 of r²SCAN+rVV10's barriers to 0.008 eV on average (1% of their mean size), and 159 reaction energies to 0.012 eV (1%). A finer k-mesh moved such values by under 0.01 eV on average (under 1%), and by 0.17 eV at most.", "Energies are electronic ones, extrapolated to no smearing, with no zero-point, thermal or entropy terms and no spin–orbit coupling. They hold for this slab and coverage, and the slab's size wasn't varied for this case."], "doubts": ["Some of these results are doubtful; see the notes after them."], "reacting_bonds": {"site_and_mechanism": "at an OH bonded to two Al, with the proton of a neighbour, an OH bonded to two Al", "bonds_to_form": ["H144–C164", "Al155–O128"], "bonds_to_break": ["O124–H144", "Al155–C164"], "pairs_that_the_search_drew_together": ["H151–O124"], "bonds_free_to_break_or_stay": ["O128–H151"]}, "outcome": "One saddle was found on the path.", "values": [{"quantity": "barrier", "definition": "The energy of the saddle less that of the path's start.", "eV": {"r²SCAN+rVV10": 0.66, "HSE06-D3(BJ)": 0.71, "rev-vdW-DF2": 0.63, "RPBE": 0.76, "ωB97M-V": 0.79}, "agreement": "The slab's 4 methods with dispersion span 0.16 eV, or 24% of r²SCAN+rVV10's value.", "zero_point_term_to_add_eV": {"r²SCAN+rVV10": -0.1}}, {"quantity": "saddle's energy from the gas", "definition": "The energy of the saddle less that of the reactants apart. It's negative where the saddle lies below the gas's level.", "eV": {"r²SCAN+rVV10": -1.14, "HSE06-D3(BJ)": -1.19, "rev-vdW-DF2": -0.9, "RPBE": 0.78, "ωB97M-V": -1.06}, "agreement": "The slab's 4 methods with dispersion agree on the sign, and span 0.29 eV, or 25% of r²SCAN+rVV10's value. RPBE, without dispersion, has the opposite sign to r²SCAN+rVV10."}, {"quantity": "reverse barrier", "definition": "The energy of the saddle less that of the path's end.", "eV": {"r²SCAN+rVV10": 1.53, "HSE06-D3(BJ)": 1.6, "rev-vdW-DF2": 1.54, "RPBE": 1.89, "ωB97M-V": 1.63}, "agreement": "The slab's 4 methods with dispersion span 0.10 eV, or 7% of r²SCAN+rVV10's value.", "zero_point_term_to_add_eV": {"r²SCAN+rVV10": -0.13}}, {"quantity": "adsorption energy", "definition": "The energy of the path's start less that of the reactants apart. It's negative where the gas binds, before it reacts. Only places near the reacting sites were searched.", "eV": {"r²SCAN+rVV10": -1.81, "HSE06-D3(BJ)": -1.9, "rev-vdW-DF2": -1.54, "RPBE": 0.02, "ωB97M-V": -1.85}, "agreement": "The slab's 4 methods with dispersion agree on the sign, and span 0.36 eV, or 20% of r²SCAN+rVV10's value."}, {"quantity": "reaction energy", "definition": "The energy of the products apart less that of the reactants apart. It's negative where the step releases energy. The surface after was relaxed from this path's end, and may not be in its lowest form.", "eV": {"r²SCAN+rVV10": -2.37, "HSE06-D3(BJ)": -2.47, "rev-vdW-DF2": -2.19, "RPBE": -1.35, "ωB97M-V": -2.36}, "agreement": "The slab's 4 methods with dispersion agree on the sign, and span 0.28 eV, or 12% of r²SCAN+rVV10's value. RPBE, without dispersion, has the same sign as r²SCAN+rVV10."}, {"quantity": "reaction energy to the lowest product found", "definition": "The same equation's energy, to the lowest product of a separate search over sites and conformers, which a learned potential proposed and DFT relaxed. No path to that product was calculated. This case's series take this value. Its route or site, before it relaxed: at an OH bonded to two Al, with the proton of a neighbour, an OH bonded to two Al. In it O114 is bonded to Al155, Al110 and Al100; O128 is bonded to H151, Al109, Al155 and Al100; Al155 is bonded to O114, O128, C171 and C164.", "eV": {"r²SCAN+rVV10": -2.79, "HSE06-D3(BJ)": -2.88, "rev-vdW-DF2": -2.59, "RPBE": -1.68, "ωB97M-V": -2.78}, "agreement": "The slab's 4 methods with dispersion agree on the sign, and span 0.29 eV, or 10% of r²SCAN+rVV10's value. RPBE, without dispersion, has the same sign as r²SCAN+rVV10."}, {"quantity": "reaction energy before anything leaves", "definition": "The energy of the path's end less that of the reactants apart.", "eV": {"r²SCAN+rVV10": -2.67, "HSE06-D3(BJ)": -2.79, "rev-vdW-DF2": -2.44, "RPBE": -1.11, "ωB97M-V": -2.69}, "agreement": "The slab's 4 methods with dispersion agree on the sign, and span 0.35 eV, or 13% of r²SCAN+rVV10's value. RPBE, without dispersion, has the same sign as r²SCAN+rVV10."}, {"quantity": "desorption energy of what leaves", "definition": "The energy of the products apart less that of the path's end. It includes the surface's relaxation afterwards, and no barrier to it was searched for.", "eV": {"r²SCAN+rVV10": 0.3, "HSE06-D3(BJ)": 0.32, "rev-vdW-DF2": 0.26, "RPBE": -0.25, "ωB97M-V": 0.33}, "agreement": "The slab's 4 methods with dispersion agree on the sign, and span 0.07 eV, or 23% of r²SCAN+rVV10's value. RPBE, without dispersion, has the opposite sign to r²SCAN+rVV10."}], "rate_constants": {"about": "log₁₀ of rates in s⁻¹ over one saddle at one site, by harmonic transition-state theory. Each takes its method's energies, and r²SCAN+rVV10's quantum vibrations of the atoms that the zero-point terms cover, with those under 50 cm⁻¹ raised to that. The spread is that of the methods with dispersion. It isn't the whole error, since tunnelling, other paths, anharmonic motion and the other atoms' entropy are left out. None is given where a barrier is too low for the theory, or from a molecule that the method binds by under 3kT. They haven't been checked against measurements, and aren't rates of growth or etching.", "tables": [{"of": "From the path's start over the saddle. The molecule can desorb instead, so this doesn't rank gases by how readily they react.", "rates": [{"celsius": 100, "log10_per_second": {"r²SCAN+rVV10": 5.0, "HSE06-D3(BJ)": 4.4, "rev-vdW-DF2": 5.4, "RPBE": null, "ωB97M-V": 3.2}, "spread_in_decades": 2.2}, {"celsius": 200, "log10_per_second": {"r²SCAN+rVV10": 6.6, "HSE06-D3(BJ)": 6.1, "rev-vdW-DF2": 6.9, "RPBE": null, "ωB97M-V": 5.2}, "spread_in_decades": 1.7}, {"celsius": 300, "log10_per_second": {"r²SCAN+rVV10": 7.7, "HSE06-D3(BJ)": 7.3, "rev-vdW-DF2": 7.9, "RPBE": null, "ωB97M-V": 6.5}, "spread_in_decades": 1.4}, {"celsius": 400, "log10_per_second": {"r²SCAN+rVV10": 8.4, "HSE06-D3(BJ)": 8.1, "rev-vdW-DF2": 8.6, "RPBE": null, "ωB97M-V": 7.4}, "spread_in_decades": 1.2}]}, {"of": "Backwards from the path's end over the saddle. The molecule can desorb instead, so this doesn't rank gases by how readily they react.", "rates": [{"celsius": 100, "log10_per_second": {"r²SCAN+rVV10": -6.4, "HSE06-D3(BJ)": -7.3, "rev-vdW-DF2": -6.6, "RPBE": null, "ωB97M-V": -7.8}, "spread_in_decades": 1.4}, {"celsius": 200, "log10_per_second": {"r²SCAN+rVV10": -2.4, "HSE06-D3(BJ)": -3.1, "rev-vdW-DF2": -2.5, "RPBE": null, "ωB97M-V": -3.5}, "spread_in_decades": 1.1}, {"celsius": 300, "log10_per_second": {"r²SCAN+rVV10": 0.2, "HSE06-D3(BJ)": -0.4, "rev-vdW-DF2": 0.1, "RPBE": null, "ωB97M-V": -0.7}, "spread_in_decades": 0.9}, {"celsius": 400, "log10_per_second": {"r²SCAN+rVV10": 2.1, "HSE06-D3(BJ)": 1.5, "rev-vdW-DF2": 2.0, "RPBE": null, "ωB97M-V": 1.3}, "spread_in_decades": 0.8}]}]}, "notes": ["Where two minima follow each other on the path, the saddle between them wasn't located. They can differ in conformation or in bonding."], "states": {"about": "All of these are r²SCAN+rVV10's, unless a key names another method. An atom's number is its place in the cell, and a bonded neighbour is any atom within about 1.3 times the sum of the covalent radii, which at a saddle can be a mere contact. Energies count from the surface before the step, with any arriving gas far away. An imaginary wavenumber is from DFT's curvature along a direction that the optimiser's model gave, so its size is a lower limit. Stiff vibrations are the harmonic ones above 1300 cm⁻¹, of the atoms around the reacting bonds alone. A slab's gap and edges are those of the whole thin slab at its k-points, surface states and underside included, so they aren't the material's own. Where a molecule has no bound empty level, its LUMO is a state of its box. The dipole is the whole cell's, and is positive where its positive end is on top.", "in_order": [{"state": "the surface before the step", "is": "a minimum", "lengths_Å": {"O124–H144": 0.96, "H151–O124": 2.08, "O128–H151": 0.97}, "stiff_vibrations_per_cm": [3614, 3893], "bonded_neighbours_Å": {"O124": "H144 0.96, Al110 1.82, Al103 1.93", "O128": "H151 0.97, Al109 1.82, Al100 1.93", "H144": "O124 0.96", "H151": "O128 0.97"}, "bader_charges_e": {"O124": -1.44, "O128": -1.5, "H144": 0.57, "H151": 0.62}, "gap_eV": {"r²SCAN+rVV10": 5.0, "HSE06-D3(BJ)": 5.69}, "band_edges_from_the_vacuum_eV": {"r²SCAN+rVV10": {"highest_filled": -5.57, "lowest_empty": -0.57}, "HSE06-D3(BJ)": {"highest_filled": -6.32, "lowest_empty": -0.63}}, "dipole_e_Å": 0.84}, {"state": "the arriving gas", "is": "a molecule of AlC₆H₁₅", "lengths_Å": {"Al155–C164": 1.96}, "stiff_vibrations_per_cm": [1432, 2978, 3007], "bonded_neighbours_Å": {"Al155": "C164 1.96, C171 1.96, C157 1.96", "C164": "H168 1.10, H169 1.10, C163 1.53, Al155 1.96"}, "bader_charges_e": {"Al155": 2.32, "C164": -0.7}, "homo_lumo_gap_eV": {"r²SCAN+rVV10": 5.07, "HSE06-D3(BJ)": 5.74}}, {"state": "the path's start", "is": "a minimum", "energy_eV": -1.81, "lengths_Å": {"H144–C164": 2.34, "Al155–O128": 1.93, "O124–H144": 0.96, "Al155–C164": 2.0, "H151–O124": 2.04, "O128–H151": 0.99}, "stiff_vibrations_per_cm": [1467, 2946, 2976, 3376, 3863], "bonded_neighbours_Å": {"O124": "H144 0.96, Al110 1.81, Al103 1.90", "O128": "H151 0.99, Al109 1.90, Al155 1.93, Al100 2.16", "H144": "O124 0.96", "H151": "O128 0.99", "Al155": "O128 1.93, C164 2.00, C157 2.01, C171 2.01", "C164": "H168 1.10, H169 1.10, C163 1.54, Al155 2.00"}, "bader_charges_e": {"O124": -1.47, "O128": -1.56, "H144": 0.6, "H151": 0.64, "Al155": 2.41, "C164": -0.64, "sum over the atoms from the gas": 0.04}, "gap_eV": {"r²SCAN+rVV10": 4.62, "HSE06-D3(BJ)": 5.19}, "dipole_e_Å": 0.26}, {"state": "intermediate 1", "is": "a minimum", "energy_eV": -1.27, "lengths_Å": {"H144–C164": 2.09, "Al155–O128": 1.83, "O124–H144": 0.97, "Al155–C164": 2.04, "H151–O124": 1.03, "O128–H151": 1.7}}, {"state": "the saddle", "is": "a saddle", "energy_eV": -1.14, "lengths_Å": {"H144–C164": 1.51, "Al155–O128": 1.78, "O124–H144": 1.13, "Al155–C164": 2.16, "H151–O124": 0.99, "O128–H151": 2.03}, "angles_deg": {"O124–H144–C164": 173, "Al155–C164–H144": 77, "C164–Al155–O128": 118, "H151–O128–Al155": 92}, "imaginary_wavenumber_per_cm": 521, "stiff_vibrations_per_cm": [1355, 1478, 1823, 2974, 3002, 3400], "bonded_neighbours_Å": {"O124": "H151 0.99, H144 1.13, Al110 1.90, Al103 2.08", "O128": "Al155 1.78, Al109 1.81, Al100 1.93", "H144": "O124 1.13", "H151": "O124 0.99", "Al155": "O128 1.78, C157 2.01, C171 2.02, C164 2.16", "C164": "H168 1.10, H169 1.10, C163 1.54, Al155 2.16"}, "bader_charges_e": {"O124": -1.4, "O128": -1.72, "H144": 0.54, "H151": 0.65, "Al155": 2.43, "C164": -0.63}, "gap_eV": {"r²SCAN+rVV10": 4.69, "HSE06-D3(BJ)": 5.24}, "dipole_e_Å": 0.37}, {"state": "the path's end", "is": "a minimum", "energy_eV": -2.67, "lengths_Å": {"H144–C164": 1.09, "Al155–O128": 1.78, "O124–H144": 2.7, "Al155–C164": 3.76, "H151–O124": 0.97, "O128–H151": 2.23}, "stiff_vibrations_per_cm": [1408, 1483, 1499, 3020, 3079, 3089, 3631], "bonded_neighbours_Å": {"O124": "H151 0.97, Al110 1.81, Al103 1.89", "O128": "Al155 1.78, Al109 1.81, Al100 1.92", "H144": "C164 1.09", "H151": "O124 0.97", "Al155": "O128 1.78, O113 1.89, C171 2.01, C157 2.01", "C164": "H168 1.09, H169 1.09, H144 1.09, C163 1.52"}, "bader_charges_e": {"O124": -1.5, "O128": -1.71, "H144": -0.02, "H151": 0.62, "Al155": 2.46, "C164": 0.06}, "gap_eV": {"r²SCAN+rVV10": 4.68, "HSE06-D3(BJ)": 5.24}, "dipole_e_Å": 0.31, "other_bonds_since_the_reactants": "O113–Al155 formed, and Al99–O113 parted"}, {"state": "the surface after the step", "is": "a minimum", "lengths_Å": {"Al155–O128": 1.77, "H151–O124": 0.97, "O128–H151": 2.22}, "stiff_vibrations_per_cm": [3635], "bonded_neighbours_Å": {"O124": "H151 0.97, Al110 1.81, Al103 1.90", "O128": "Al155 1.77, Al109 1.81, Al100 1.92", "H151": "O124 0.97", "Al155": "O128 1.77, O113 1.89, C171 2.01, C157 2.01"}, "bader_charges_e": {"O124": -1.5, "O128": -1.71, "H151": 0.62, "Al155": 2.46}, "gap_eV": {"r²SCAN+rVV10": 4.7, "HSE06-D3(BJ)": 5.26}, "band_edges_from_the_vacuum_eV": {"r²SCAN+rVV10": {"highest_filled": -5.53, "lowest_empty": -0.84}, "HSE06-D3(BJ)": {"highest_filled": -6.12, "lowest_empty": -0.87}}, "dipole_e_Å": 0.34, "other_bonds_since_the_reactants": "O113–Al155 formed, and Al99–O113 parted"}, {"state": "the leaving gas", "is": "a molecule of C₂H₆", "lengths_Å": {"H144–C164": 1.09}, "stiff_vibrations_per_cm": [1407, 1503, 1504, 3033, 3093, 3094], "bonded_neighbours_Å": {"H144": "C164 1.09", "C164": "H168 1.09, H169 1.09, H144 1.09, C163 1.52"}, "bader_charges_e": {"H144": -0.02, "C164": 0.06}, "homo_lumo_gap_eV": {"r²SCAN+rVV10": 8.37, "HSE06-D3(BJ)": 8.77}}]}, "structures": {"about": "Positions in Å of the reacting groups and the atoms that hold them, with the vacuum along +z. The slab is periodic in its plane, so two bonded atoms may be printed a cell apart. The minima and saddles are r²SCAN+rVV10's.", "the path's start": "Al100 1.75 5.20 11.36; Al103 5.40 8.29 11.39; Al109 3.60 3.10 11.71; Al110 2.69 7.80 11.72; O113 2.46 2.02 12.62; O124 4.23 7.31 12.52; O128 3.28 4.64 12.78; H144 4.41 7.38 13.46; H151 4.02 5.28 12.62; Al155 3.22 4.57 14.72; C156 5.79 3.26 15.74; C157 4.28 3.05 15.49; H158 6.19 2.55 16.47; H159 6.41 3.13 14.84; H160 5.99 4.26 16.12; H161 3.80 3.00 16.47; H162 4.12 2.04 15.08; C163 3.09 7.49 15.65; C164 3.99 6.26 15.47; H165 2.14 7.21 16.11; H166 3.54 8.25 16.30; H167 2.84 7.99 14.71; H168 4.97 6.55 15.04; H169 4.27 5.91 16.47; C170 0.73 3.05 15.64; C171 1.35 4.44 15.46; H172 0.41 2.60 14.70; H173 1.45 2.35 16.08; H174 -0.14 3.06 16.31; H175 1.60 4.83 16.46; H176 0.58 5.15 15.12", "the saddle": "Al100 1.79 5.16 11.44; Al103 5.43 8.32 11.35; Al109 3.57 3.17 11.75; Al110 2.64 7.80 11.69; O113 2.45 2.00 12.62; O124 4.20 7.20 12.59; O128 3.17 4.66 12.69; H144 4.15 6.93 13.69; H151 4.36 6.26 12.31; Al155 3.33 4.88 14.45; C156 5.97 3.73 15.65; C157 4.45 3.55 15.46; H158 6.36 3.14 16.49; H159 6.56 3.41 14.78; H160 6.23 4.77 15.84; H161 3.99 3.66 16.46; H162 4.24 2.50 15.21; C163 3.30 7.95 15.55; C164 4.15 6.73 15.18; H165 2.26 7.66 15.75; H166 3.66 8.46 16.45; H167 3.27 8.68 14.75; H168 5.21 7.03 15.07; H169 4.20 6.07 16.06; C170 1.00 3.49 15.75; C171 1.56 4.90 15.43; H172 0.75 2.93 14.85; H173 1.74 2.90 16.29; H174 0.11 3.52 16.38; H175 1.81 5.38 16.39; H176 0.73 5.53 15.06", "the path's end": "Al100 1.81 5.18 11.45; Al103 5.39 8.30 11.42; Al109 3.61 3.18 11.72; Al110 2.70 7.78 11.74; O113 2.62 2.21 13.11; O124 4.24 7.38 12.60; O128 3.14 4.62 12.71; H144 3.63 6.37 15.03; H151 4.43 6.43 12.68; Al155 2.84 3.73 14.22; C156 5.66 3.94 15.62; C157 4.31 3.21 15.50; H158 6.16 3.72 16.58; H159 6.38 3.63 14.86; H160 5.55 5.02 15.56; H161 3.80 3.30 16.47; H162 4.50 2.13 15.41; C163 2.25 7.85 15.83; C164 3.53 7.02 15.90; H165 1.36 7.21 15.84; H166 2.17 8.53 16.68; H167 2.22 8.45 14.91; H168 4.41 7.66 15.89; H169 3.56 6.41 16.79; C170 0.57 2.92 15.86; C171 1.29 4.21 15.41; H172 0.06 2.43 15.02; H173 1.28 2.19 16.26; H174 -0.17 3.09 16.64; H175 1.76 4.66 16.29; H176 0.54 4.95 15.12"}, "notes_on_the_results": {"doubts": ["Intermediate 1 lies 0.54 eV above the path's start. No path up to it was converged, so a higher saddle may lie there."]}, "run_times": ["search for the step's paths with the learned potential PET-MAD and D3(BJ) (176 atoms): 4,833 s on 16 vCPUs (Intel Xeon).", "first guesses at the step's saddles with the learned potential PET-MAD and D3(BJ) (176 atoms): 624 s on 16 vCPUs (AMD EPYC).", "searches for saddles and their ends with a learned potential, and not DFT, 3 runs (176 atoms): 35 to 149 s each on one shared H100.", "turning groups about their bonds, with no energies: 2 s on 4 vCPUs (AMD EPYC).", "relaxations with a learned potential, and not DFT, 2 runs (168 to 176 atoms): 43 to 51 s each on one shared H100.", "checks of the proposed structures with the learned potential PET-MAD and D3(BJ), 2 runs (176 atoms): 42 to 359 s each on 8 vCPUs (AMD EPYC, Intel Xeon).", "r²SCAN+rVV10 relaxation in our DFT code, with the learned potential PET-MAD choosing the steps, 10 runs (154 to 176 atoms): 34 to 67 s each on 16 vCPUs (AMD EPYC, Intel Xeon).", "r²SCAN+rVV10 single point in our DFT code, with a search for lower electronic states, 14 runs (154 to 176 atoms): 46 to 80 s each on 16 vCPUs (AMD EPYC, Intel Xeon).", "r²SCAN+rVV10 relaxation of a molecule in our DFT code, with the learned potential PET-MAD choosing the steps, 3 runs (8 to 22 atoms): 15 to 64 s each on 8 vCPUs (AMD EPYC).", "r²SCAN+rVV10 single point of a molecule in our DFT code, with a search for lower electronic states, 3 runs (8 to 22 atoms): 35 to 40 s each on 8 vCPUs (AMD EPYC, Intel Xeon).", "r²SCAN+rVV10 search for saddles and their ends in our DFT code, with the learned potential PET-MAD choosing the steps, 3 runs (176 atoms): 168 to 1,156 s each on 16 vCPUs (AMD EPYC, Intel Xeon).", "search for the lowest product with the learned potential PET-MAD and D3(BJ) (176 atoms): 635 s on 16 vCPUs (AMD EPYC).", "rev-vdW-DF2 single point in our DFT code, with a search for lower electronic states, 2 runs (154 to 168 atoms): 30 to 37 s each on 16 vCPUs (AMD EPYC).", "RPBE single point in our DFT code, with a search for lower electronic states, 2 runs (154 to 168 atoms): 27 s each on 16 vCPUs (AMD EPYC).", "HSE06-D3(BJ) single point in our DFT code, with a search for lower electronic states (168 atoms): 17 s on one H200.", "ωB97M-V single point in our DFT code, with a search for lower electronic states, 2 runs (154 to 168 atoms): 21 to 24 s each on one H200.", "rev-vdW-DF2 single point of a molecule in our DFT code, with a search for lower electronic states, 2 runs (8 to 22 atoms): 24 to 26 s each on 8 vCPUs (AMD EPYC, Intel Xeon).", "RPBE single point of a molecule in our DFT code, with a search for lower electronic states, 2 runs (8 to 22 atoms): 13 to 16 s each on 8 vCPUs (AMD EPYC, Intel Xeon).", "HSE06-D3(BJ) single point of a molecule in our DFT code, with a search for lower electronic states (22 atoms): 9 s on one H200.", "ωB97M-V single point of a molecule in our DFT code, with a search for lower electronic states (22 atoms): 15 s on one H200.", "HSE06-D3(BJ) single point of a molecule in our DFT code, with a search for lower electronic states (8 atoms): 30 s on 8 vCPUs (Intel Xeon).", "ωB97M-V single point of a molecule in our DFT code, with a search for lower electronic states (8 atoms): 71 s on 8 vCPUs (Intel Xeon).", "HSE06-D3(BJ) single point in our DFT code, with a search for lower electronic states (154 atoms): 18 s on one H100.", "rev-vdW-DF2 single points on 4 structures in our DFT code, with a search for lower electronic states (176 atoms): 241 s on 16 vCPUs (Intel Xeon).", "RPBE single points on 4 structures in our DFT code, with a search for lower electronic states (176 atoms): 169 s on 16 vCPUs (AMD EPYC).", "HSE06-D3(BJ) single points on 4 structures in our DFT code, with a search for lower electronic states (176 atoms): 53 s on one H200.", "ωB97M-V single points on 4 structures in our DFT code, with a search for lower electronic states (176 atoms): 112 s on one H200.", "r²SCAN+rVV10 force constants by finite differences in our DFT code, 5 runs (154 to 176 atoms): 337 to 762 s each on 16 vCPUs (AMD EPYC).", "r²SCAN+rVV10 force constants by finite differences in our DFT code, 2 runs (8 to 22 atoms): 149 to 254 s each on 8 vCPUs (AMD EPYC, Intel Xeon)."]}